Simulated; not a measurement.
{"film": "amorphous In–Ga oxide (In:Ga = 1:1)", "defect": "an oxygen vacancy", "method": "Plane-wave PAW DFT in VASP 6.6.1, with the potentials In_d, Ga_d_GW, Zn, O and H, at 450 eV, in a periodic amorphous cell of about 72 metal atoms, made self-consistent at the one k-point (¼, ¼, ¼). Each run begins with a rough one in PBEsol, which in a charged cell gives a BRMIX warning, as it starts from neutral atoms. Every run is a single point at a structure that r²SCAN relaxed in our DFT code, in a cell that a learned potential had quenched. A defect's structure is a minimum from a search about one site. It needn't be the lowest there, nor its charge the stable one. The cell has one defect for about 100 O, and a uniform background cancels any charge. Its O are matched to the perfect film's by the least movement, which also names any vacant site, and a distance from the defect is from the nearest of that site and its H. r²SCAN and LAK are meta-GGAs, and HSE06 is a screened hybrid. A shift is a core electron's binding energy, as XPS sees it, less its element's mean in the perfect cell. An initial-state shift has no hole, and is that of the depth of r²SCAN's 1s level, for the metals too. A shift with the hole comes from the cost in total energy of taking an electron from one atom's O 1s, In 3d, Ga 2p or Zn 2p shell and out of the cell, while the valence electrons relax, without spin, and the atoms and the other core electrons are held. That cost less the 1s level's depth is set against its mean over eight O, or two atoms of that metal, drawn at random from the perfect cell, and the difference is added to the initial-state shift. A defect's cell is aligned with the perfect one on the levels of the half of the atoms that lie furthest from the defect. The atoms described are any hydroxyl's O, the nearest metal to any H on metal and, where electrons are trapped, the nearby metal or pair of metals whose spheres gain most s electrons in r²SCAN. Beside an H, those must also match the metals that hold the electrons in our DFT code. If that leaves no O or no metal, the most changed one is added, which is that within 4 Å whose 1s level the defect moves most, up or down. In, Ga and Zn count as bonded to O within 2.65, 2.35 and 2.5 Å, and to H within 2.45, 2.2 and 2.25, and H to O within 1.3.", "film's_making": "The film is modelled by 8 cubic, periodic and stoichiometric cells of 180 atoms, with no surface and no hydrogen of their own. A learned potential cooled each from a melt, at 10 K/ps from 1,900 to 700 K, at no pressure. r²SCAN relaxed the cells to zero pressure, though a cube keeps a shear stress of about 1 GPa, and aged them: it put a vacancy (neutral, and +2) or a proton at each O, or a hydride beside each metal atom, relaxed, undid that and relaxed again, and kept any form that was over 0.04 eV lower with no O–O or metal–metal bond. A wider search can still find lower ones. A sputtered or ALD film isn't made so, and its structure may differ.", "known_errors": "An initial-state shift can have the wrong sign beside a defect: in our first 450 or so defects, r²SCAN's hole added 0.4 to 1.0 eV at a hydroxyl, and took 0.3 to 1.0 eV from a metal with trapped electrons, 0.2 ± 0.1 from a hydride's metal and 0.1 ± 0.2 from an O beside a vacancy. Beside a charged defect that was alone, with no free carriers, the shifts would be roughly 0.2 eV higher for each positive charge and lower for each negative one, which can be 100% of them, and that isn't added. The few drawn atoms leave the zero of the shifts with a hole unsure by about 0.04 eV, or 8% of a shift of 0.5 eV. In five defects' cells, a cutoff of 600 eV or four k-points moved r²SCAN's shifts by at most 0.01 eV, or 2% of their mean size. Between gases, such shifts were within about 5% of those of PySCF with all electrons, though each metal had only two or three gases. No larger cell was tried, and no second code has repeated a film.", "lab_check": "Against hydroxyls' measured O 1s shifts in eight crystalline hydroxides and oxyhydroxides, r²SCAN's were 14% (0.16 eV) off on average, mostly too small, which passes our bar of 25%. LAK's and HSE06's were 12% off. In amorphous InGaZnO₄, ZnGa₂O₄ and ZnAl₂O₄, seven separations of O 1s from a metal's line, less the same in that metal's own oxide, were 92% (0.23 eV) off in r²SCAN, which misses that bar, though the sources themselves scatter by 0.1 to 0.3 eV. The shifts of metal–metal bonds in GaSe and InSe had the right sign and were 33% too small, but are too few for a test. No shift at a vacancy or a hydride was checked.", "series": "XPS shifts: oxygen vacancies in amorphous In–Ga oxide (In:Ga = 1:1)", "cell": {"name": "cell 8, site 169", "atoms_with_no_defect": "In36 Ga36 O108", "side_Å": 13.16, "film's_density_g/cm³": 6.02}, "charge": "0", "metals_about_the_vacant_site_in_the_perfect_film": "In2Ga2", "atoms_within_4_Å_of_the_defect_or_described_below,_by_their_numbers_in_this_cell,_xyz_in_Å": "the vacant site: 0.00 0.00 0.00; Ga 54: -0.59 -0.78 0.87; In 17: 0.11 -0.32 -1.86; O 111: 1.86 0.60 -0.75; In 6: 0.52 2.15 0.03; O 78: 0.99 -0.62 1.99; Ga 66: 2.44 -0.04 1.01; O 149: -1.78 0.20 1.96; O 155: -2.53 0.78 -0.83; O 125: -0.35 1.83 -2.09; O 126: 0.59 -2.36 -1.49; O 82: -1.38 -2.48 1.18; O 150: -0.20 2.49 2.06; O 166: 2.28 1.80 1.48; Ga 39: -2.10 2.36 -1.72; O 101: 3.34 -1.41 0.05; O 174: -1.45 -1.51 -2.99; O 87: -1.29 3.43 -0.25; Ga 37: -1.21 1.41 3.25; In 33: -3.59 0.57 0.91; O 75: 1.02 0.26 -3.65; In 3: -3.22 -0.63 -2.26", "about_this_form": ["In r²SCAN this form's highest filled level lies 0.3 to 0.7 eV under the conduction edge. "], "atoms": [{"line": "O 1s of atom 111", "is": "the most changed O within 4 Å", "neighbours_(and_how_many_O_each_metal_has)": "Ga at 1.96 Å (5 O), In at 2.11 Å (6 O), In at 2.19 Å (6 O), In at 2.27 Å (5 O)", "from_the_defect_Å": 2.09, "in_the_perfect_film": "In at 2.01 Å (6 O), Ga at 2.02 Å (5 O), In at 2.26 Å (7 O), In at 2.29 Å (6 O)", "moved_from_there_Å": 0.44, "initial-state_shift_in_r²SCAN_eV": 0.11, "of_which_the_change_from_the_perfect_film_eV": 0.65, "shift_with_the_hole_eV": {"r²SCAN": -0.24, "LAK": -0.29, "HSE06": -0.28}}, {"line": "Ga 2p of atom 54", "is": "a metal with a share of the trapped electrons", "neighbours": "O at 1.88, 1.90 and 1.94 Å; nearest metal In at 2.86 Å", "from_the_defect_Å": 1.31, "in_the_perfect_film": "O at 1.81, 1.81, 1.82 and 1.86 Å; nearest metal Ga at 2.82 Å", "moved_from_there_Å": 0.56, "s_electrons_gained_in_r²SCAN": 0.11, "initial-state_shift_in_r²SCAN_eV": -0.09, "of_which_the_change_from_the_perfect_film_eV": 0.01, "shift_with_the_hole_eV": {"r²SCAN": -0.89, "LAK": -0.95, "HSE06": -0.97}}], "other_atoms_within_4_Å": {"columns": "the atom (and its neighbours), its distance from the defect in Å, its initial-state shift in r²SCAN, and the change in that from the perfect film, in eV", "rows": ["In 17 (5 O, was 6 O) 1.89 -0.28 0.26", "In 6 (6 O, was 7 O) 2.21 0.04 0.25", "O 78 (InGa2) 2.31 0.27 0.18", "Ga 66 (5 O) 2.64 0.32 0.17", "O 149 (InGa2) 2.66 -0.15 -0.27", "O 155 (In2Ga) 2.77 -0.46 -0.01", "O 125 (In3Ga) 2.80 -0.38 0.08", "O 126 (In2Ga) 2.86 -0.31 -0.01", "O 82 (InGa2) 3.08 0.15 -0.41", "O 150 (In3Ga) 3.24 -0.23 0.03", "O 166 (In3Ga) 3.25 -0.08 0.04", "Ga 39 (5 O) 3.59 -0.41 0.01", "O 101 (In3Ga) 3.62 0.20 -0.21", "O 174 (In3Ga) 3.65 0.23 -0.09", "O 87 (In2Ga2) 3.67 -0.16 -0.07", "Ga 37 (5 O) 3.75 0.10 -0.04", "In 33 (5 O) 3.75 -0.34 -0.01", "O 75 (In2Ga) 3.80 -0.81 -0.07", "In 3 (6 O) 3.99 0.28 -0.02"]}, "initial-state_shifts_in_r²SCAN_of_the_cell's_107_O": {"mean_change_from_the_perfect_film_of_the_13_within_4_Å_eV": -0.01, "greatest_eV": {"here": 0.97, "at_the_same_sites_in_the_perfect_film": 0.91}, "number_over_+0.8_eV": {"here": 2, "at_the_same_sites_in_the_perfect_film": 3}}, "mean_seconds_for_one_hole_on_16_vCPUs,_with_the_last_two_starting_from_r²SCAN's_orbitals": {"the start in PBEsol": 351, "r²SCAN": 594, "LAK": 832, "HSE06": 3219}, "run_times": ["r²SCAN ground state, with core levels and field gradients, in VASP, 2 runs (179 to 180 atoms): 439 to 702 s each on 16 vCPUs (AMD EPYC).", "single points with a core hole in r²SCAN, then LAK, then HSE06, in VASP, 2 runs (179 atoms): 4,249 to 5,746 s each on 16 vCPUs (AMD EPYC).", "LAK ground state, with core levels and field gradients, in VASP (179 atoms): 1,021 s on 16 vCPUs (Intel Xeon).", "HSE06 ground state, with core levels and field gradients, in VASP (179 atoms): 4,106 s on 16 vCPUs (AMD EPYC)."]}